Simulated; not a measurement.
{"formula": "Cs2MgI2Br2", "space_group": "I4/mmm", "property": "Bader charges", "method": {"name": "r²SCAN+rVV10, with Bader's analysis of the density", "program": "our DFT code", "known_error": "In our tests on over 100 crystals, our DFT code's and VASP's mean charges of an element differed by 0.01 e in the median, and by about 0.3 e at most, in perchlorates, where our DFT code's match a calculation with all the electrons."}, "notes": ["A Bader charge is not an oxidation state: in a salt it's usually smaller, and in an alloy it also counts how the atoms share the space.", "Our own script averages the atoms' charges, and gives any maximum of the density on a bond between two like atoms of a non-metal or metalloid to those atoms.", "The values leave out spin–orbit coupling.", "The remaining notes are on the crystal's structure and ground state.", "The gap of a halide in r²SCAN+rVV10 is typically 25 to 35% too narrow, by our tests.", "With spin–orbit coupling a gap in r²SCAN+rVV10 is usually too narrow, so it needn't be nearer the real one than the gap without."], "structure": {"cell": {"a": 5.797, "c": 17.522}, "sites": [["Cs", "4e", 0, 0, 0.3534], ["Mg", "2a", 0, 0, 0], ["I", "4c", 0, 0.5, 0], ["Br", "4e", 0, 0, 0.1515]], "relaxed_in": "r²SCAN+rVV10", "starting_structure": "a calculated one from the Alexandria database"}, "values": {"mean_charges_e": {"Cs": 0.85, "Mg": 1.7, "I": -0.83, "Br": -0.86}, "mean_basin_volumes_Å3": {"Cs": 40.9, "Mg": 6.2, "I": 46.9, "Br": 46.2}}, "ground_state": {"method": "r²SCAN+rVV10", "program": "our DFT code", "energy_above_hull_meV_per_atom": 84, "magnetic_order": "none"}, "notes_on_the_results": {"notes": ["The basins leave out 7% of the cell, where the density is under 0.001 electrons per bohr³."]}, "run_times": {"this_property": ["Our DFT code, r²SCAN+rVV10 single point with Bader charges (7 atoms, 147 k-points): 8 s on 4 vCPUs (AMD EPYC)."]}}